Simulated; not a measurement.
{"formula": "YFe2Ge2", "space_group": "I4/mmm", "property": "relaxed structure and formation energy", "method": {"name": "r²SCAN", "program": "dft", "known_error": "On magnetic metals in our tests, it missed measured formation enthalpies by 0.08 eV per atom and volumes by 2% on average."}, "notes": ["A learned potential took the relaxation's first steps, and DFT finished it. No distortion of lower symmetry was looked for, except any that an order of spins or orbitals brings, so the crystal may be unstable against one.", "The hull is built from a list of measured and predicted phases of these elements, in the same method. Most of those were relaxed by a learned potential and then loosely by DFT, which in a few left the potential's cell as it was.", "In our tests the cohesive energies of 22 transition metals missed by 0.4 eV per atom on average, and a compound carries its elements' errors in proportion.", "The states at the Fermi level are averaged over about 0.1 eV.", "The formation energy is relative to hcp Y (ferromagnetic in r²SCAN, unlike the real metal; the moments lower it by about 40 meV per atom), ferromagnetic bcc Fe and diamond Ge.", "Our list of phases has no other structure of this formula, so none was compared.", "r²SCAN puts the magnetic metals Cr, Fe and Co too low in energy beside many of their compounds, so one that has been made can seem unstable, most of all where that element is among its competing phases. In our tests, the formation energies of CoSb, Co₂P, Zr₂Co, HfCo₂, FeGe, FeSi and Cr₃Si lay about 0.1 to 0.2 eV per atom above measured ones, but those of Pt's alloys with Cr or Fe (CrPt₃, FePt, FePt₃ and Fe₃Pt) lay about as far below.", "r²SCAN can give a metal moments that are too large, or that the real one lacks, and can choose the wrong order."], "values": {"formation_energy_eV_per_atom": -0.474, "energy_above_hull_meV_per_atom": 0, "cohesive_energy_eV_per_atom": 4.72, "band_gap_eV": 0.0, "states_at_fermi_level_per_eV_per_atom": 0.32, "unenhanced_sommerfeld_coefficient_mJ_per_K2_per_mol_of_atoms": 0.76, "density_g_per_cm3": 6.88, "volume_Å3_per_atom": 16.71, "magnetic_order": "ferromagnetic", "kind_of_order_is_decided_in_this_method": true, "net_moment_μB_per_formula_unit": 5.28, "dimensions_of_bonding": 3, "is_polar": false, "nearest_neighbours_Å": {"Fe–Ge": 2.45, "Y–Ge": 3.04}, "neighbours": {"Y": "8 Ge at 3.04 Å and 8 Fe at 3.35 Å", "Fe": "4 Ge at 2.45 Å, 4 Fe at 2.77 Å and 4 Y at 3.35 Å", "Ge": "4 Fe at 2.45 Å, 1 Ge at 2.49 Å and 4 Y at 3.04 Å"}, "shortest_distances_of_other_pairs_Å": {"Y–Y": 3.92}, "lowest_mixture_of_other_formulas": [{"formula": "Fe3Ge", "space_group": "Pm-3m", "share_of_atoms": 0.533, "formation_energy_eV_per_atom": -0.075, "structure_is_from": "the Materials Project"}, {"formula": "Y3Ge4", "space_group": "Cmcm", "share_of_atoms": 0.467, "formation_energy_eV_per_atom": -0.868, "structure_is_from": "the Materials Project"}], "energy_above_that_mixture_meV_per_atom": -29}, "measured": ["Measurements find no magnetic order, down to 2 K, by neutron scattering, on single crystals (Wo et al., arXiv:1808.07262, 2018).", "The measured resistivity is about 200 μΩ cm, in the basal plane, at room temperature, from the resistance and sample dimensions, on a single crystal (Avila et al., arXiv:cond-mat/0305173, 2003).", "The measured superconducting critical temperature is about 1.1 K, the onset of the bulk transition, by heat capacity, on a polycrystal (Chen et al., arXiv:1810.00947, 2018).", "The measured Sommerfeld coefficient is about 100 mJ/K² per mole of formula units (quoted by Chen et al., arXiv:1810.00947, 2018).", "Measured: Sommerfeld coefficient 20 mJ/(K²·mol of atoms) (ThCr2Si2 type, heat capacity).", "Measured: band gap 0 eV (ThCr2Si2 type, a metal, no gap)."], "structure": {"cell": {"a": 3.919, "c": 10.878}, "sites": [["Y", "2a", 0, 0, 0], ["Fe", "4d", 0, 0.5, 0.25], ["Ge", "4e", 0, 0, 0.3857]], "relaxed_in": "r²SCAN", "before_relaxation": {"source": "a calculated one from the Materials Project", "space_group": "I4/mmm", "cell": {"a": 3.921, "c": 10.868}, "sites": [["Y", "2a", 0, 0, 0], ["Fe", "4d", 0, 0.5, 0.25], ["Ge", "4e", 0, 0, 0.3855]]}}, "notes_on_the_results": {"notes": ["The relaxed crystal is itself among the listed phases, one from the Materials Project, and the Materials Project or the COD lists a sample in its space group."]}, "run_times": {"relaxation_and_ground_state": ["r²SCAN single point, 13 runs: from 9 s (5 atoms, 512 k-points, light settings) to 58 s (5 atoms, 1,568 k-points, spin-polarised) on 4 vCPUs, summing to 5.9 min.", "r²SCAN single point, 3 runs (spin-polarised, light settings): from 16 s (10 atoms, 288 k-points) to 19 s (20 atoms, 128 k-points) on 16 vCPUs (AMD EPYC), summing to 51 s.", "r²SCAN single point (20 atoms, 392 k-points, spin-polarised): 10 s on one H100 GPU.", "r²SCAN relaxation, 4 runs: from 19 s (5 atoms, 512 k-points, 2 steps) to 1.7 min (5 atoms, 512 k-points, spin-polarised, 6 steps) on 4 vCPUs (Intel Xeon), summing to 4.8 min.", "r²SCAN relaxation, 2 runs (spin-polarised): 71 s (20 atoms, 392 k-points, 4 steps) and 3.0 min (10 atoms, 256 k-points, 6 steps) on 16 vCPUs (AMD EPYC).", "r²SCAN single point with band energies (5 atoms, 1,568 k-points, bands at 210 k-points, spin-polarised): 25 s on 16 vCPUs (AMD EPYC).", "Together these used 2.2 vCPU-hours and 10 s of an H100."]}}